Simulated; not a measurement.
{"formula": "YFeRuGe2", "space_group": "I-4m2", "property": "magnetic ground state among collinear orders", "method": {"name": "r²SCAN", "program": "dft", "known_error": "On metals of V to Ni other than oxides and halides in our tests, it told rightly whether a magnet has a net moment or is an antiferromagnet in 82 of 96, made strong magnets' net moments 14% too large on average, and gave moments to 13 of 22 that have no magnetic order. Its competing phases and elements may have used any of our builds. Put on one zero, their energies agreed within 0.13 meV per atom in nine of ten, but about one magnetic run in fifty ended in another state."}, "notes": ["The moments are spins alone, and a site's is that within a sphere whose radius is about 0.4 of its atom's shortest bond.", "r²SCAN puts the magnetic metals Cr, Fe and Co too low in energy beside many of their compounds, so one that has been made can seem unstable, most of all where that element is among its competing phases.", "Plain r²SCAN's moments in the antiferromagnetic metals that we tested were about right where the measured ones are large, but 1 to 2 μB too high where those are about 2 μB or less. Plain r²SCAN also gives moments, small or large, to many metals that have no magnetic order."], "caution": "Some of these results are doubtful; see the notes after them.", "structure": {"cell": {"a": 3.985, "c": 10.737}, "sites": [["Y", "2a", 0, 0, 0], ["Fe", "2c", 0, 0.5, 0.25], ["Ru", "2d", 0, 0.5, 0.75], ["Ge", "4e", 0, 0, 0.3823]], "relaxed_in": "r²SCAN", "starting_structure": "a calculated one from the Open Quantum Materials Database"}, "values": {"magnetic_order": "antiferromagnetic", "kind_of_order_is_decided_in_this_method": true, "net_moment_μB_per_formula_unit": 0.0, "site_moments_μB": {"Fe": [2.79, -2.79]}, "list_of_orders": [{"order": "the ground state's order (spins opposed in half of the Fe–Fe pairs at 3.98 Å and half at 6.08 Å)", "energy_meV_per_magnetic_atom": -84}, {"order": "spins opposed in all of the Fe–Fe pairs at 3.98 Å and half at 6.08 Å", "energy_meV_per_magnetic_atom": -39}, {"order": "spins opposed in none of the Fe–Fe pairs at 3.98 Å and all at 6.08 Å", "energy_meV_per_magnetic_atom": -22}, {"order": "parallel spins", "energy_meV_per_magnetic_atom": 0}]}, "ground_state": {"method": "r²SCAN", "program": "dft", "energy_above_hull_meV_per_atom": 24}, "notes_on_the_results": {"notes": ["By their coarse meshes of k-points, the list's energies can be several meV off.", "Spins are opposed in half of the Fe–Fe pairs at 3.99 Å and in all at 5.64 Å. The spins form alternating (101) layers, 3.7 Å apart.", "This is the lowest state found from five collinear starts. The list's distances and energies, per Fe, are from rougher runs with fewer k-points, on the structure relaxed from parallel spins. With the two compared states relaxed and with the full k-points, this state lies 87 meV per Fe below parallel spins. The list leaves out the state without moments, which lies at +880."]}}